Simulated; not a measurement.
{"formula": "Ac2MnInO6", "space_group": "C2/m", "property": "band gap", "method": {"name": "HSE06, without phonons or spin–orbit coupling, but for the values that name the coupling", "program": "dft", "known_error": "In our tests on 44 magnetic insulators of 3d metals, HSE06 missed the measured gap, mostly an edge of absorption, by 0.7 eV on average, and was usually too wide."}, "notes": ["The least direct gap is taken within one spin.", "HSE06's band edges were sought on its k-mesh, at points where the ground state's bands lie at or near their edges, and where its own levels pointed to a narrower gap. So a place that symmetry doesn't fix is usually taken from those bands, and is only rough.", "That is with the moments along c, and is only an estimate, since a magnet's band edges may be other states in the two methods.", "Coordinates of k are in the reciprocal axes of the conventional cell.", "The remaining notes are on the crystal's structure and ground state.", "r²SCAN+U can choose the wrong magnetic order, or give one to a crystal that really has none."], "structure": {"cell": {"a": 10.086, "b": 5.643, "c": 5.76, "beta": 122.67}, "sites": [["Mn", "2a", 0, 0, 0], ["In", "2d", 0, 0.5, 0.5], ["Ac", "4i", 0.2546, 0, 0.765], ["O", "4i", 0.256, 0, 0.3387], ["O", "8j", 0.0476, 0.2398, 0.8142]], "relaxed_in": "r²SCAN+U (U = 1.7 eV on Mn)", "starting_structure": "a calculated one from the Alexandria database"}, "values": {"band_gap_eV": 2.31, "gap_type": "indirect", "valence_top_at": "Γ", "conduction_bottom_at": "near k = (1, 0.49, −0.5)", "least_direct_gap_eV": 2.91, "least_direct_gap_at": "zone-boundary point k = (0.5, 0.5, −0.5)", "band_gap_with_spin_orbit_eV": 2.31, "sizes_of_the_largest_moments_within_atomic_spheres_μB": {"Mn": 3.34}}, "ground_state": {"method": "r²SCAN+U", "program": "dft", "energy_above_hull_meV_per_atom": 37, "band_gap_eV": 1.02, "band_gap_with_spin_orbit_eV": 1.02, "magnetic_order": "ferromagnetic"}, "notes_on_the_results": {"notes": ["Both edges belong to the majority spin.", "Spin–orbit coupling doesn't change the gap in r²SCAN+U on this structure, and so is taken not to change HSE06's.", "The remaining notes are on the crystal's structure and ground state.", "The gap depends on the magnetic order: on the k-points of the final runs in r²SCAN+U, an order with opposed spins at +1.4 meV per Mn has a gap about 0.4 eV wider than the given order's."]}, "run_times": {"this_property": ["HSE06 single point with band energies (10 atoms, 48 k-points, bands at 6 k-points, spin-polarised): 47 s on 16 vCPUs (Intel Xeon)."]}}